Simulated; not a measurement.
{"formula": "ZrCrSi2", "space_group": "Pbam", "property": "magnetic moments under pressure", "method": {"name": "r²SCAN, from cells of slightly less and more volume with the shape and atoms relaxed, at 0 K", "program": "dft", "known_error": "In our tests of r²SCAN on three strongly magnetic metals, the net moment's fall with pressure was within 12% of the measured one in two of them, but three times too small in YFe₂, and in 29 crystals whose d ln m/d ln V was 1 or more, another meta-GGA found no magnetic order in half, and typically differed by a factor of two in the rest."}, "notes": ["The remaining notes are on the crystal's structure and ground state.", "r²SCAN puts the magnetic metals Cr, Fe and Co too low in energy beside many of their compounds, so one that has been made can seem unstable, most of all where that element is among its competing phases.", "A non-collinear magnetic order, of which none was calculated, may be lower.", "r²SCAN can give a metal moments that are too large, or that the real one lacks, and can choose the wrong order."], "caution": "The crystal's structure or ground state is in some doubt; see the notes after the results.", "structure": {"cell": {"a": 9.216, "b": 9.92, "c": 7.947}, "sites": [["Zr", "4g", 0.1695, 0.181, 0], ["Zr", "8i", 0.1723, 0.453, 0.2465], ["Cr", "4e", 0, 0, 0.2464], ["Cr", "8i", 0.0797, 0.7523, 0.25], ["Si", "4g", 0.0373, 0.617, 0], ["Si", "4g", 0.128, 0.8973, 0], ["Si", "4h", 0.0364, 0.6191, 0.5], ["Si", "4h", 0.1171, 0.9011, 0.5], ["Si", "8i", 0.1712, 0.1819, 0.3514]], "relaxed_in": "r²SCAN", "starting_structure": "a calculated one from the Materials Project"}, "values": {"log_moment_slope_with_log_volume": 3.62, "hydrostatic_bulk_modulus_GPa": 134}, "ground_state": {"method": "r²SCAN", "program": "dft", "energy_above_hull_meV_per_atom": 37, "magnetic_order": "antiferromagnetic"}, "notes_on_the_results": {"notes": ["With 2% less and more volume (steps of 0.02 in ln V), and the shape and atoms relaxed, in the same magnetic order, the pressure changes by +2.82 and −2.55 GPa, which is a bulk modulus of 134 GPa. Each 1% of volume changes a by 0.37%, b by 0.39% and c by 0.24%.", "The integral of the spin density's size, which is 0.61 μB per atom, changes by −7.38% when squeezed and by +7.09% when stretched, so d ln m/d ln V is 3.62.", "The remaining notes are on the crystal's structure and ground state.", "In its magnetic order, a distortion shifts atoms by up to 0.02 Å, which is averaged out in the structure that is given."]}, "run_times": {"this_property": ["r²SCAN relaxation in a fixed cell, 7 runs (96 atoms, 72 k-points, spin-polarised): from 5.4 min (4 steps) to 9.8 min (5 steps) on 16 vCPUs (AMD EPYC), summing to 48 min."]}}